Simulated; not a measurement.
{"material": "amorphous Si₀.₈Al₀.₂O₀.₇₆N₀.₇₆ on GaN", "family": "amorphous insulators on GaN and silicon carbide", "design": {"channel": "GaN", "host": "Si", "guest": "Al", "share": 0.2, "nitrogen": 0.5}, "what": "one cell of amorphous Si₀.₈Al₀.₂O₀.₇₆N₀.₇₆", "formula": "Al10N38O38Si40", "method": "Quenched from the melt with the learned potential PET-MAD, which also gave the vibrations, and relaxed with its cell in r²SCAN (our DFT code). The gap with vibrations is from one snapshot, so its difference from the gap at rest is noisy. A gap is at Γ. It passes over one filled level for every 20 anions, and up to as many empty ones that are spread over fewer than ten atoms. The optical permittivity is from r²SCAN in VASP.", "check_against_measurements": {"summary": "Barriers for holes were compared with 18 photoemission values from three groups, mostly of simple oxides on GaN. A change of insulator within one group's values was 0.63 eV off, against 1.03 eV for predicting no change, but among the metal oxides alone it was hardly better than predicting no change. Barriers for electrons failed the same check (1.6 eV off, no better than no change), and oxynitrides, the interface's own dipole and the other properties are unchecked.", "properties": {"barrier for holes": {"bar": "missed, with an error in a change of 0.63 eV, where 0.5 was allowed and predicting no change gives 1.03", "least_change_taken_as_resolved": "0.65 eV"}}, "failed": {"barrier for electrons": "an error in a change of 1.63 eV, against a bar of 0.50 and 1.60 for predicting no change"}}, "known_limit": "Against 12 measured cases on GaN and SiC, ten of this method's conduction edges were within about 0.8 eV, as often high as low. MgO's was about 3 eV too low, and that of an oxide of Al and Ti 1.5 eV too high. So a change in the barrier for electrons between insulators was no better than predicting none.", "caveats": ["By our own rule, a cell is partly crystallised if its cations' strongest Bragg peak is over half a perfect crystal's. Glassy ones have 0.15 to 0.4 of it, and some lie between.", "The hybrid's gaps of these glasses can miss those of real films by about 2 eV either way. Silica's is 9.9 eV against a measured 8.9 (Afanas'ev and Stesmans, 2000), and MgO's barriers on GaN are 2.3 eV for holes and 0.1 for electrons, against a measured 1.2 and 2.8 (Supardan and colleagues, 2019)."], "quench_ps": 13.8, "partly_crystallised": false, "density_g_cm3": 2.423, "optical_permittivity_zz": 2.819, "gap_ev": {"r2scan": 3.216, "hse06": 4.249, "dielectric_dependent_pbe0": 5.961, "dielectric_dependent_pbe0_with_vibrations": 5.706}, "cations": {"Al": {"anions_around": 4.1, "median_bond_angstrom": 1.856}, "Si": {"anions_around": 3.925, "median_bond_angstrom": 1.687}}, "largest_force_left_ev_angstrom": 0.029, "structure_from_learned_potential": {"lattice_angstrom": [[12.052, 0.0, 0.0], [0.0, 12.052, 0.0], [0.0, 0.0, 12.052]], "sites_fractional": [["O", 0.6094, 0.0358, 0.0464], ["N", 0.2409, 0.6816, 0.0085], ["Si", 0.6367, 0.3604, 0.0087], ["O", 0.0762, 0.5132, 0.9686], ["Si", 0.7054, 0.7396, 0.1515], ["Si", 0.9362, 0.5271, 0.4616], ["O", 0.5551, 0.191, 0.8242], ["Si", 0.4504, 0.1186, 0.7823], ["Al", 0.8635, 0.2023, 0.9682], ["O", 0.8114, 0.8435, 0.5741], ["N", 0.0055, 0.5632, 0.3456], ["O", 0.4317, 0.8442, 0.7123], ["Si", 0.4364, 0.1391, 0.524], ["Al", 0.6233, 0.2302, 0.1864], ["N", 0.3363, 0.4709, 0.06], ["Si", 0.2176, 0.2265, 0.8434], ["N", 0.0358, 0.0359, 0.2748], ["Si", 0.469, 0.7642, 0.205], ["N", 0.4719, 0.0247, 0.4405], ["Al", 0.1993, 0.4208, 0.02], ["N", 0.6843, 0.4729, 0.096], ["O", 0.4649, 0.0706, 0.6499], ["N", 0.6399, 0.6199, 0.8195], ["Si", 0.5883, 0.3108, 0.7662], ["O", 0.7817, 0.484, 0.701], ["N", 0.7463, 0.2659, 0.0656], ["Al", 0.4733, 0.9198, 0.5994], ["N", 0.9591, 0.3205, 0.9685], ["N", 0.5278, 0.3071, 0.0858], ["O", 0.4665, 0.8599, 0.1072], ["O", 0.8088, 0.1569, 0.843], ["Si", 0.4331, 0.8785, 0.8391], ["Si", 0.7249, 0.514, 0.8193], ["O", 0.9569, 0.1655, 0.4512], ["O", 0.8972, 0.433, 0.1697], ["N", 0.1866, 0.7188, 0.3708], ["Al", 0.775, 0.585, 0.032], ["Si", 0.1218, 0.0541, 0.018], ["O", 0.2685, 0.9977, 0.3276], ["O", 0.1312, 0.6224, 0.7387], ["N", 0.0725, 0.6291, 0.1571], ["N", 0.3742, 0.6593, 0.1864], ["Si", 0.7941, 0.1762, 0.713], ["O", 0.1002, 0.8537, 0.7228], ["Si", 0.588, 0.2998, 0.5685], ["O", 0.3088, 0.8457, 0.8827], ["N", 0.8234, 0.6644, 0.1548], ["O", 0.3608, 0.8625, 0.5049], ["Si", 0.5789, 0.6909, 0.9163], ["O", 0.3402, 0.2943, 0.2097], ["Si", 0.7323, 0.9543, 0.5634], ["N", 0.1575, 0.2035, 0.3193], ["Si", 0.1074, 0.7939, 0.4491], ["O", 0.1575, 0.8957, 0.5139], ["Si", 0.0203, 0.1682, 0.3356], ["Si", 0.1048, 0.6427, 0.0201], ["O", 0.2363, 0.5149, 0.2915], ["O", 0.2154, 0.3386, 0.908], ["O", 0.6164, 0.9178, 0.6113], ["N", 0.003, 0.4351, 0.7668], ["O", 0.8492, 0.6244, 0.5086], ["N", 0.9212, 0.2368, 0.6594], ["N", 0.8581, 0.4096, 0.4608], ["Si", 0.9428, 0.0766, 0.17], ["Si", 0.2114, 0.2996, 0.2329], ["N", 0.6861, 0.8757, 0.1283], ["N", 0.5006, 0.3436, 0.6633], ["Si", 0.6849, 0.0117, 0.1629], ["Si", 0.3791, 0.9384, 0.3839], ["N", 0.331, 0.188, 0.7733], ["N", 0.9462, 0.6851, 0.6977], ["N", 0.6477, 0.3897, 0.8701], ["Si", 0.5995, 0.0805, 0.3958], ["Si", 0.2026, 0.8091, 0.9522], ["O", 0.9488, 0.2167, 0.2247], ["Si", 0.8878, 0.7338, 0.5754], ["Si", 0.7708, 0.3765, 0.1612], ["Si", 0.9597, 0.4465, 0.9065], ["N", 0.1448, 0.2421, 0.7145], ["O", 0.8158, 0.0445, 0.1826], ["O", 0.1662, 0.1238, 0.914], ["N", 0.3104, 0.1883, 0.5295], ["Si", 0.2556, 0.1659, 0.6521], ["N", 0.7161, 0.3195, 0.2781], ["N", 0.4721, 0.4658, 0.2483], ["Al", 0.6059, 0.5422, 0.2296], ["Si", 0.0587, 0.7357, 0.7762], ["O", 0.9861, 0.7751, 0.4867], ["Si", 0.1782, 0.0678, 0.2602], ["Si", 0.7365, 0.4111, 0.3841], ["O", 0.1988, 0.0873, 0.129], ["N", 0.5925, 0.694, 0.22], ["O", 0.1533, 0.9231, 0.0093], ["Si", 0.1305, 0.6055, 0.2889], ["N", 0.5606, 0.1974, 0.4768], ["N", 0.1325, 0.3568, 0.1409], ["N", 0.8438, 0.5251, 0.9119], ["O", 0.6774, 0.6954, 0.0164], ["N", 0.5492, 0.8335, 0.9101], ["O", 0.7051, 0.0039, 0.4375], ["O", 0.4662, 0.6382, 0.9754], ["N", 0.7004, 0.2714, 0.6684], ["Si", 0.0222, 0.5575, 0.6885], ["Al", 0.9333, 0.5858, 0.2126], ["Al", 0.9911, 0.3268, 0.1187], ["N", 0.4207, 0.8286, 0.3171], ["Si", 0.5743, 0.9014, 0.0344], ["N", 0.8057, 0.0671, 0.6198], ["O", 0.4417, 0.012, 0.8605], ["O", 0.0293, 0.5117, 0.5628], ["O", 0.0211, 0.0268, 0.6075], ["N", 0.0709, 0.7455, 0.9172], ["N", 0.9826, 0.0907, 0.0386], ["O", 0.712, 0.5288, 0.3287], ["Si", 0.423, 0.3867, 0.141], ["Al", 0.7832, 0.3902, 0.5966], ["N", 0.6136, 0.0936, 0.2561], ["O", 0.2239, 0.0315, 0.6703], ["Al", 0.3439, 0.7393, 0.4141], ["Si", 0.9314, 0.118, 0.5755], ["Si", 0.3713, 0.5569, 0.2878], ["Si", 0.0263, 0.3078, 0.7146], ["Si", 0.3588, 0.6126, 0.053], ["Si", 0.1272, 0.9508, 0.6346], ["O", 0.6584, 0.3953, 0.4986], ["O", 0.3942, 0.6072, 0.4101]]}, "structure_after_r2scan": {"lattice_angstrom": [[12.022, 0.174, -0.113], [0.174, 12.061, 0.148], [-0.113, 0.148, 11.978]], "sites_fractional": [["O", 0.6038, 0.0361, 0.046], ["N", 0.2391, 0.6823, 0.0085], ["Si", 0.6359, 0.3617, 0.0083], ["O", 0.0738, 0.5152, 0.9682], ["Si", 0.7057, 0.7374, 0.151], ["Si", 0.94, 0.5252, 0.463], ["O", 0.5527, 0.1932, 0.8254], ["Si", 0.4497, 0.1214, 0.7827], ["Al", 0.8651, 0.2035, 0.9689], ["O", 0.8145, 0.845, 0.5727], ["N", 0.0101, 0.5591, 0.3469], ["O", 0.4281, 0.8497, 0.7154], ["Si", 0.4336, 0.1407, 0.5225], ["Al", 0.6284, 0.2322, 0.1888], ["N", 0.3352, 0.4717, 0.0624], ["Si", 0.2155, 0.2272, 0.8411], ["N", 0.0368, 0.0328, 0.276], ["Si", 0.4688, 0.7625, 0.2067], ["N", 0.472, 0.0246, 0.4413], ["Al", 0.2002, 0.4202, 0.0188], ["N", 0.6835, 0.4733, 0.0945], ["O", 0.4655, 0.0731, 0.651], ["N", 0.6323, 0.622, 0.8204], ["Si", 0.5846, 0.3125, 0.7645], ["O", 0.7718, 0.4842, 0.6991], ["N", 0.7481, 0.2676, 0.0668], ["Al", 0.4762, 0.9215, 0.6025], ["N", 0.9602, 0.3202, 0.9669], ["N", 0.5295, 0.3091, 0.087], ["O", 0.4627, 0.8631, 0.11], ["O", 0.8094, 0.1562, 0.845], ["Si", 0.4268, 0.8833, 0.8418], ["Si", 0.7182, 0.5151, 0.8177], ["O", 0.9544, 0.1655, 0.4484], ["O", 0.8996, 0.4312, 0.169], ["N", 0.1891, 0.718, 0.3723], ["Al", 0.7741, 0.5846, 0.03], ["Si", 0.1193, 0.055, 0.0162], ["O", 0.2715, 0.9927, 0.3261], ["O", 0.1369, 0.6187, 0.7425], ["N", 0.0739, 0.6285, 0.1575], ["N", 0.3744, 0.6594, 0.1892], ["Si", 0.7929, 0.1754, 0.7142], ["O", 0.1079, 0.8498, 0.7174], ["Si", 0.5849, 0.3017, 0.5644], ["O", 0.303, 0.8512, 0.8835], ["N", 0.8249, 0.6611, 0.1525], ["O", 0.3647, 0.8601, 0.5073], ["Si", 0.5747, 0.6931, 0.918], ["O", 0.3444, 0.2918, 0.2144], ["Si", 0.7334, 0.9559, 0.5677], ["N", 0.1581, 0.1977, 0.3185], ["Si", 0.1085, 0.7968, 0.4459], ["O", 0.1559, 0.8994, 0.5087], ["Si", 0.0211, 0.1648, 0.3346], ["Si", 0.1036, 0.6437, 0.0195], ["O", 0.2411, 0.514, 0.2959], ["O", 0.2145, 0.3362, 0.9089], ["O", 0.6199, 0.9196, 0.6191], ["N", 0.0009, 0.4363, 0.7666], ["O", 0.8539, 0.6266, 0.504], ["N", 0.9159, 0.2395, 0.6574], ["N", 0.8608, 0.4103, 0.4664], ["Si", 0.9412, 0.0744, 0.1697], ["Si", 0.2148, 0.2951, 0.2351], ["N", 0.6842, 0.875, 0.1318], ["N", 0.4971, 0.3466, 0.6578], ["Si", 0.6832, 0.0105, 0.1629], ["Si", 0.3839, 0.9345, 0.3854], ["N", 0.3288, 0.1909, 0.7705], ["N", 0.9519, 0.6849, 0.6934], ["N", 0.6427, 0.3911, 0.8682], ["Si", 0.5975, 0.0825, 0.3961], ["Si", 0.1986, 0.8109, 0.9522], ["O", 0.9476, 0.2148, 0.2216], ["Si", 0.8916, 0.7345, 0.57], ["Si", 0.7738, 0.3759, 0.162], ["Si", 0.9576, 0.4475, 0.9052], ["N", 0.1409, 0.2431, 0.7108], ["O", 0.8149, 0.0413, 0.1814], ["O", 0.1632, 0.1235, 0.9105], ["N", 0.3065, 0.1914, 0.5263], ["Si", 0.2528, 0.1672, 0.6492], ["N", 0.7229, 0.3168, 0.2802], ["N", 0.4755, 0.463, 0.2509], ["Al", 0.6061, 0.5397, 0.2262], ["Si", 0.0628, 0.7343, 0.773], ["O", 0.9869, 0.7787, 0.4809], ["Si", 0.1779, 0.0637, 0.2588], ["Si", 0.7415, 0.4089, 0.3844], ["O", 0.1979, 0.0858, 0.1273], ["N", 0.5935, 0.6912, 0.2176], ["O", 0.1478, 0.9227, 0.0107], ["Si", 0.1336, 0.6048, 0.2917], ["N", 0.5563, 0.1987, 0.4752], ["N", 0.1349, 0.3562, 0.1414], ["N", 0.8393, 0.5258, 0.9094], ["O", 0.6769, 0.6981, 0.0154], ["N", 0.5445, 0.8356, 0.9135], ["O", 0.7047, 0.005, 0.4402], ["O", 0.4654, 0.6398, 0.9801], ["N", 0.6962, 0.2716, 0.6695], ["Si", 0.0288, 0.5568, 0.6891], ["Al", 0.9371, 0.5815, 0.2119], ["Al", 0.9942, 0.3253, 0.1168], ["N", 0.4269, 0.8242, 0.3216], ["Si", 0.5692, 0.9031, 0.0368], ["N", 0.8062, 0.0682, 0.6214], ["O", 0.4378, 0.0154, 0.8637], ["O", 0.0361, 0.5091, 0.5648], ["O", 0.0217, 0.0289, 0.61], ["N", 0.0688, 0.748, 0.9139], ["N", 0.9803, 0.0917, 0.0381], ["O", 0.7161, 0.5261, 0.3244], ["Si", 0.4242, 0.3857, 0.1448], ["Al", 0.7825, 0.3882, 0.5992], ["N", 0.6138, 0.0948, 0.2555], ["O", 0.2264, 0.0315, 0.6671], ["Al", 0.3476, 0.7367, 0.4179], ["Si", 0.9294, 0.1203, 0.5752], ["Si", 0.3744, 0.5551, 0.2922], ["Si", 0.0216, 0.3102, 0.7116], ["Si", 0.358, 0.6125, 0.0556], ["Si", 0.131, 0.9513, 0.6314], ["O", 0.659, 0.3929, 0.4945], ["O", 0.3996, 0.604, 0.4141]]}, "run_times": ["r²SCAN and HSE06 on the channel's crystal in our DFT code (4 atoms): 11 s on 16 vCPUs (Intel Xeon).", "melt, quench and vibrations of the glass with PET-MAD, 6 runs (126 atoms): 1,090 to 1,171 s each on 4 vCPUs (Intel Xeon).", "r²SCAN relaxation of the glass in our DFT code, 5 runs (126 atoms): 115 to 308 s each on 16 vCPUs (AMD EPYC, Intel Xeon).", "levels of the glass in our DFT code, once with HSE06 and twice with dielectric-dependent PBE0, 5 runs (126 atoms): 149 to 231 s each on 16 vCPUs (AMD EPYC).", "r²SCAN relaxation of the glass in our DFT code, with no result: 765 s on 16 vCPUs (Intel Xeon).", "melt and quench of the insulator on the channel with PET-MAD, 10 runs (314 atoms): 1,015 to 2,697 s each on 16 vCPUs (AMD EPYC, Intel Xeon).", "r²SCAN relaxation of the stack in our DFT code, 10 runs (404 atoms): 300 to 1,037 s each on 16 vCPUs (AMD EPYC, Intel Xeon)."]}